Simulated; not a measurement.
{"what": "The least recoil energy that knocks AlF₂ off a surface, as in sputtering and in the ion step of plasma atomic layer etching", "surface": "AlN(0001), with three F for every four top Al atoms", "kick": "It's given to the group AlF₂, led by its Al, with ligands that it shared with its neighbours, along the outward normal. All its atoms get the same velocity, whereas a real collision usually hits one. Of a recoil of the Al alone, only 42% would be the motion of the group as a whole, so its threshold could be quite different.", "series": "Other records change the material, its ending, the modifier, its coverage, the kicked atoms or the angle.", "method": "Born–Oppenheimer molecular dynamics in plane-wave PAW DFT, with r²SCAN in VASP, a cutoff of 400 eV and no dipole correction. It has Γ alone, Gaussian smearing of 0.08 eV, whose free energy it follows, and the PAW files Al, F, H and N.", "search": "The kicked atoms are given one common velocity, and the rest start still, at 0 K. Velocity Verlet moves them on VASP's forces, with no thermostat and a time step that keeps each move under about 0.1 Å. As bonds stretch, the electrons are solved again from spin-polarised starts, and a lower state is taken. A trial near the threshold then goes back to about where that state became the lower. The energy that it still gains is added to the outward motion of the kicked atoms and their ligands. A trial ends once the leading atom has turned back, or has come clear, with whatever it carries, by 2.5 Å more than the covalent radii's sum and at least 4 Å, or by 0.8 Å less once it's over the whole slab and pulled by under 0.2 eV/Å. One that does neither in 1.6 ps or 700 steps, or that nears the slab's next image, counts as not leaving. One that is clear counts as leaving if it has energy to spare. That is its kinetic energy along the normal, less the binding that remains and the numerical drift of the total energy, of which a hot molecule, or one with atoms that weren't kicked, is charged only its rise's share. The binding comes from the slab and the fragment calculated apart, each neutral and as it stands. Kicks are tried until one that takes it off and one that doesn't lie within 6%. That assumes that a stronger kick never does less, which can fail where the atom runs into others or can take them with it. Where that seemed likely, a weaker kick was tried too.", "limits": "This is one site and one direction, and counts only the first flight. What leaves is taken to be neutral, and the electrons stay in their lowest state that was found. Their total spin is free to change, which a real flight may be too quick for, and would then cost more. There are no vibrations, which would spread the threshold, and no spin–orbit coupling, which would lower it for a heavy open-shell atom. It isn't the ion energy at which sputtering begins, since an ion passes on only part of its energy, and that has to be turned outwards.", "check_against_measurements": "Three thresholds in r²SCAN were checked against electron-beam damage. A threshold's largest part is the energy to free an atom, which was checked by 24 elements' cohesive energies, without zero-point or spin–orbit terms. In r²SCAN those are a mean of 0.36 eV (6%) off, and the differences between elements 0.51 eV (25%), of which 94% have the right sign. The three thresholds meet the marks that were set beforehand, and those differences miss theirs, of 20%. Neither check has a surface of this sort, so it's unchecked.", "slab": "Al₄₈F₉H₉N₄₈, over 100 Å². The slab was cut from the bulk crystal, with 4 bilayers, and H on three in four of the back's N atoms, which fills its bands. The lowest 2 bilayers and those H are held. The top's arrangement is the lowest in DFT of several that annealing with the learned potential PET-MAD-S proposed. The slab is undoped, so the field of the crystal's spontaneous polarisation isn't screened by carriers. Its lowest empty level lies at its back, which narrows its gap and can take an adsorbate's electron. In the pattern that was calculated for this cell, two F in three lean into uneven bridges. Its lattice is r²SCAN+rVV10's, from our DFT code. Its free atoms were relaxed in r²SCAN in VASP, to a largest force of 0.04 eV/Å.", "threshold_in_r²SCAN": {"eV": 18.6, "between_eV": [18.2, 18.94], "found": "as the middle of those two kicks, to within 2.0%", "the_Al_leaves_just_above_it_as": "AlF₂", "ratio_to_the_frozen_removal_energy": 1.34}, "the_kicked_atoms": {"about": "In r²SCAN, before the kick. Bonds are judged by distance, up to 1.25 times the covalent radii's sum, but none is counted between a compound's cations, and only one for an H on a non-metal. Bader's charges scatter by about 0.1 e between like atoms.", "kicked_mass_Da": 65.0, "depth_of_the_Al_under_the_highest_atom_Å": 1.69, "bonds_to_the_rest_Å": {"Al–N": [1.87, 1.94, 1.95], "F–Al": [1.85, 1.85]}, "bonds_within_the_group_Å": {"Al–F": [2.12, 2.12]}, "Bader_charges_e": {"the_kicked_Al": 2.44, "the_whole_group": 0.64, "mean_of_the_atoms_that_hold_it": {"Al": 2.43, "N": -2.36}}, "the_slab's_gap_on_these_k_points_eV": 3.96}, "frozen_removal_energy": {"about": "The energy to take the kicked atoms far away with every atom frozen, theirs and the slab's, as single points on the r²SCAN structure. The slab and the free atoms are each neutral, and each the lowest that a few starting spins led to. The other methods start from r²SCAN's electronic states, and only rVV10 has long-range dispersion. Nothing relaxes, so it's more than a desorption energy.", "eV": {"r²SCAN": 13.87, "r²SCAN+rVV10": 14.17, "PBEsol": 13.32, "RPBE": 11.71, "HSE06": 13.84}, "the_methods": "agree that it costs energy", "spread_eV": 2.46, "spread_%_of_r²SCAN's": 17.7, "moments_in_r²SCAN_μB": {"free AlF₂": 1, "the slab that is left": 1.0}}, "trials_in_r²SCAN": [{"kick_eV": 18.2, "outcome": "the Al turned back", "after_fs": 147, "steps_calculated": 73, "highest_rise_of_the_group's_centre_Å": 3.83, "gained_by_changes_of_spin_state_eV": 0.01, "drift_of_the_total_energy_%_of_the_kick": 1.1}, {"kick_eV": 18.94, "outcome": "AlF₂ leaves", "after_fs": 122, "steps_calculated": 70, "highest_rise_of_the_group's_centre_Å": 4.46, "kinetic_energy_along_the_normal_eV": 1.35, "binding_that_remains_eV": 0.13, "spare_eV": 1.09, "gained_by_changes_of_spin_state_eV": 0.03, "drift_of_the_total_energy_%_of_the_kick": 1.0}, {"kick_eV": 19.72, "outcome": "AlF₂ leaves", "after_fs": 95, "steps_calculated": 63, "highest_rise_of_the_group's_centre_Å": 4.22, "kinetic_energy_along_the_normal_eV": 2.91, "binding_that_remains_eV": 0.13, "spare_eV": 2.64, "gained_by_changes_of_spin_state_eV": 0.02, "drift_of_the_total_energy_%_of_the_kick": 1.0}], "the_slowest_flight_that_left": {"about": "In r²SCAN, after the kick of 18.94 eV. The rise, the kinetic energy and the pull are along the normal, for the centre of mass of the kicked atoms with any ligands that hung on them, less any that have broken away. Their moment is that within the PAW spheres, which hold only part of it.", "columns": ["fs", "rise_Å", "kinetic_energy_eV", "the_cell's_potential_energy_eV", "pull_back_eV_per_Å", "moment_μB"], "rows": [[7.31, 0.53, 16.28, 2.56, 7.99, 0.0], [15.2, 1.04, 12.08, 6.0, 7.76, 0.0], [23.63, 1.51, 8.94, 7.76, 5.52, 0.0], [35.3, 2.07, 6.56, 9.89, 3.33, 0.0], [47.17, 2.56, 5.0, 9.71, 3.26, 0.0], [60.28, 3.02, 3.47, 12.59, 3.26, 0.0], [78.32, 3.53, 2.05, 11.89, 2.12, 0.15], [100.63, 4.03, 1.49, 13.74, 0.37, 0.35]], "hardest_pull_eV_per_Å": 8.48, "at_a_rise_of_Å": 0.71, "as_AlF₂_comes_clear": {"angle_from_the_normal_deg": 14, "kinetic_energy_of_its_sideways_motion_eV": 0.09, "kinetic_energy_of_its_rotation_and_vibration_eV": 1.51, "kinetic_energy_of_the_slab_eV": 2.01, "largest_move_of_an_atom_of_the_slab_Å": 2.41}}, "tests_of_the_method": {"The frozen removal energy in r²SCAN on a shifted 2×2 mesh": {"eV": 13.89, "difference_eV": 0.02, "difference_%": 0.1}}, "structure": {"about": "In Å, with atoms counted from 0.", "cell": [[10.752, 0.0, 0.0], [-5.376, 9.311, 0.0], [0.0, 0.0, 24.8]], "symbols": ["N", "N", "N", "N", "N", "N", "N", "N", "N", "N", "N", "N", "Al", "Al", "Al", "Al", "Al", "Al", "Al", "Al", "Al", "Al", "Al", "Al", "N", "N", "N", "N", "N", "N", "N", "N", "N", "N", "N", "N", "Al", "Al", "Al", "Al", "Al", "Al", "Al", "Al", "Al", "Al", "Al", "Al", "N", "N", "N", "N", "N", "N", "N", "N", "N", "N", "N", "N", "Al", "Al", "Al", "Al", "Al", "Al", "Al", "Al", "Al", "Al", "Al", "Al", "N", "N", "N", "N", "N", "N", "N", "N", "N", "N", "N", "N", "Al", "Al", "Al", "Al", "Al", "Al", "Al", "Al", "Al", "Al", "Al", "Al", "H", "H", "H", "H", "H", "H", "H", "H", "H", "F", "F", "F", "F", "F", "F", "F", "F", "F"], "positions": [[-0.896, 4.656, 3.022], [-0.898, 7.759, 3.023], [-3.583, 9.309, 3.023], [1.793, 3.105, 3.023], [1.793, 6.206, 3.023], [4.48, 1.552, 3.022], [4.478, 4.656, 3.023], [4.48, 7.759, 3.022], [7.169, 0.002, 3.022], [7.169, 3.102, 3.022], [-3.583, 6.209, 3.022], [9.854, 1.552, 3.023], [-1.755, 6.144, 3.586], [3.621, 0.064, 3.586], [0.896, 1.552, 3.617], [0.823, 4.656, 3.586], [0.896, 7.759, 3.617], [3.621, 3.04, 3.586], [3.621, 6.271, 3.586], [3.621, 9.248, 3.586], [6.198, 1.552, 3.586], [6.272, 4.656, 3.617], [6.198, 7.759, 3.586], [-1.755, 3.167, 3.586], [-1.792, 6.208, 5.481], [3.584, 0.0, 5.481], [0.896, 1.552, 5.481], [0.896, 4.656, 5.481], [0.896, 7.759, 5.481], [3.584, 3.104, 5.481], [3.584, 6.208, 5.481], [8.96, 0.0, 5.481], [6.272, 1.552, 5.481], [6.272, 4.656, 5.481], [-4.48, 7.759, 5.481], [-1.792, 3.104, 5.481], [-0.896, 4.656, 6.069], [-0.896, 7.759, 6.069], [1.792, 0.0, 6.069], [1.792, 3.104, 6.069], [1.792, 6.208, 6.069], [4.48, 1.552, 6.069], [4.48, 4.656, 6.069], [4.48, 7.759, 6.069], [7.168, 0.0, 6.069], [7.168, 3.104, 6.069], [-3.584, 6.208, 6.069], [-0.896, 1.552, 6.069], [-0.921, 4.635, 7.928], [-0.862, 7.748, 7.927], [1.793, 0.002, 7.965], [1.785, 3.069, 7.927], [1.79, 6.208, 7.965], [4.51, 1.564, 7.928], [4.458, 4.676, 7.927], [4.482, 7.757, 8.009], [1.787, 9.309, 8.009], [7.165, 3.108, 7.965], [-3.591, 6.237, 7.927], [-0.892, 1.554, 8.008], [-1.792, 6.208, 8.485], [3.618, 0.0, 8.476], [0.909, 1.54, 8.632], [0.879, 4.627, 8.475], [0.9, 7.742, 8.632], [3.584, 3.104, 8.485], [3.568, 6.202, 8.625], [8.96, 0.0, 8.637], [6.275, 1.569, 8.626], [6.255, 4.684, 8.483], [-4.467, 7.771, 8.625], [8.944, 3.109, 8.625], [-1.793, 6.208, 10.326], [3.709, 0.0, 10.295], [0.962, 1.532, 10.576], [0.834, 4.549, 10.294], [0.881, 7.692, 10.578], [3.583, 3.105, 10.325], [3.535, 6.161, 10.57], [8.96, 0.0, 10.549], [6.257, 1.619, 10.573], [6.21, 4.763, 10.299], [-4.414, 7.779, 10.572], [8.911, 3.15, 10.571], [-0.88, 4.742, 10.998], [-0.979, 7.73, 10.999], [-3.347, 9.31, 11.118], [1.858, 3.162, 10.997], [1.678, 6.002, 11.117], [4.398, 1.582, 10.998], [4.495, 4.57, 11.0], [4.493, 7.738, 11.137], [7.144, 0.001, 11.142], [7.053, 3.308, 11.118], [-3.517, 6.151, 10.999], [-0.884, 1.573, 11.141], [-0.886, 7.759, 2.0], [1.787, 0.009, 2.0], [1.787, 3.095, 2.0], [1.787, 6.216, 2.0], [4.49, 4.656, 2.0], [1.787, 9.302, 2.0], [7.163, 3.113, 2.0], [7.163, 6.198, 2.0], [-0.886, 1.552, 2.0], [-2.25, 7.957, 12.322], [3.131, 1.358, 12.322], [2.3, 4.383, 12.318], [-0.059, 5.722, 12.324], [4.59, 7.564, 12.804], [6.949, 0.004, 12.808], [5.319, 3.582, 12.323], [7.676, 4.935, 12.321], [-0.789, 1.745, 12.807]], "held_atoms": [0, 1, 2, 3, 4, 5, 6, 7, 8, 9, 10, 11, 12, 13, 14, 15, 16, 17, 18, 19, 20, 21, 22, 23, 24, 25, 26, 27, 28, 29, 30, 31, 32, 33, 34, 35, 36, 37, 38, 39, 40, 41, 42, 43, 44, 45, 46, 47, 96, 97, 98, 99, 100, 101, 102, 103, 104], "kicked_atoms": [86, 105, 106], "direction_of_the_kick": [0, 0, 1], "moves_of_over_0.2_Å_by_the_end_of_the_trial_at_18.94_eV": {"Al 61": [-0.04, 0.0, -0.67], "N 72": [-0.02, 0.26, 0.24], "N 73": [0.78, 0.0, 2.28], "N 74": [-0.17, 0.25, -0.03], "N 77": [-0.02, -0.26, 0.24], "N 82": [-0.17, -0.25, -0.04], "Al 85": [0.33, -0.15, 0.79], "Al 86": [1.5, 0.0, 5.26], "Al 89": [0.34, 0.15, 0.79], "F 105": [-0.75, 0.11, 3.89], "F 106": [-0.75, -0.1, 3.9], "F 107": [-0.2, 0.03, 0.08], "F 108": [-0.13, 0.45, 0.23], "F 109": [-0.37, 0.05, 0.0], "F 110": [0.28, 0.0, 0.08], "F 111": [-0.13, -0.44, 0.23], "F 112": [-0.19, -0.03, 0.08], "F 113": [-0.39, -0.05, 0.0]}}, "run_times": ["r²SCAN relaxation in VASP (114 atoms): 345 s on 32 vCPUs (AMD EPYC).", "single point in VASP (r²SCAN), 6 runs (111 to 114 atoms): 54 to 619 s each on 32 vCPUs (AMD EPYC, Intel Xeon).", "single points of a free atom or molecule in VASP, in several spin states (r²SCAN), 3 runs (3 atoms): 49 to 52 s each on 16 vCPUs (AMD EPYC, Intel Xeon).", "a leg of a r²SCAN trajectory in VASP, 4 runs (114 atoms): 1,333 to 4,823 s each on 32 vCPUs (AMD EPYC).", "single points in VASP (r²SCAN, r²SCAN+rVV10, PBEsol, RPBE), 2 runs (111 to 114 atoms): 101 to 167 s each on 32 vCPUs (AMD EPYC).", "single points of a free atom or molecule in VASP, in several spin states (r²SCAN, r²SCAN+rVV10, PBEsol, RPBE) (3 atoms): 94 s on 16 vCPUs (Intel Xeon).", "r²SCAN single point in VASP, with Bader's charges by critic2 (114 atoms): 105 s on 32 vCPUs (AMD EPYC).", "single points in VASP (r²SCAN, HSE06), 2 runs (111 to 114 atoms): 429 to 584 s each on 32 vCPUs (AMD EPYC).", "single points of a free atom or molecule in VASP, in several spin states (r²SCAN, HSE06) (3 atoms): 76 s on 16 vCPUs (Intel Xeon)."]}